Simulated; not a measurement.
{"reaction": "[TeO(OH)₂(H₂O)₂] + C₄H₆O₆ ⇌ [Te(C₄H₄O₆)(OH)₂(H₂O)₂] + H₂O", "what": "Exchange of hydroxide, oxide or water for C₄H₆O₆, to give Te(IV) with 1 × L-tartrate, at a net charge of 0", "ligand": {"name": "L-tartrate", "as_a_neutral_molecule": "C₄H₆O₆", "SMILES_without_its_movable_protons,_and_with_its_donors_numbered": "[O-:2]C(=[O:3])[C@H]([O-:1])[C@@H]([O-:6])C([O-:4])=[O:5]"}, "about": "An equilibrium in water at 25 °C and infinite dilution, of the sort that decides what wet etches, cleans and polishes dissolve and keep in solution. A complex here has one central atom, and is given in its lowest form found, with whatever number of bound waters that has. Ions and ligands are crossed to fill series, so many of these species would really precipitate, polymerise or react further, or form too slowly to be seen, and none of that is considered.", "series": ["Exchange of hydroxide, oxide or water for C₄H₆O₆, to give M(IV) with 1 × L-tartrate, at a net charge of 0", "Exchange of hydroxide, oxide or water for L, with a charge of 0, to give Te(IV) with 1 × L, at a net charge of 0", "Exchange of hydroxide, oxide or water for C₄H₆O₆, to give Te(IV) with n × L-tartrate, at a net charge of 0", "Exchange of hydroxide, oxide or water for C₄H₆O₆, to give Te(IV) with 1 × L-tartrate, at a net charge of q"], "method": {"solvent": "There are two models of the water, both inside a continuum. The fuller one gives each solute 12 explicit outer waters, beyond any that are bound to its centre. The other has no outer waters. The continuum has no hydrogen bonds, and hydrates small or highly charged ions too weakly, so without outer waters a reaction that neutralises charge is often too favourable by many powers of ten.", "structures": "The learned potential OrbMol-v2, with a cheap continuum and corrections from DFT, searched the number of bound waters, the donors, the protons' places, the shape and the conformation. The lowest forms were then relaxed in B3LYP-D4 by PySCF, in C-PCM water with SMD's radii, with def2-SVP on H to F, def2-TZVP on heavier atoms (less the main groups' f functions), and diffuse functions on N, chalcogens and halogens. They were ranked by their free energy in ωB97M-V, the main method, less 8 kJ/mol for each bound water, which is our estimate of its gain from outer waters. The lowest was given outer waters, as were any close second and any likely form with one or two more bound waters, which may last only among outer ones. The lowest of those was then taken, by that method and the potential's vibrations, or by DFT's own where those were in doubt. It's used in every method. The model with no outer waters uses the form from which that cluster was begun, which needn't be its own lowest. Except under its clusters, a species is described below as it is with no outer waters.", "outer_waters": "The learned potential searched about 250 arrangements of the outer waters on that form, and B3LYP-D4 relaxed the whole of the likeliest cluster in which the solute keeps its protons and ligands. Its vibrations are from one-sided differences of DFT's forces, less the potential's estimate of their anharmonic error. A solute X has the chemical potential of X(H₂O)₁₂, less that of (H₂O)₁₂ at a twelfth of the liquid's concentration. One minimum so stands for the liquid's many arrangements. Bound waters may come off as it relaxes, which leaves more than 12 outer ones, and those further ones are subtracted at water's own chemical potential. The solute's conformation isn't searched again among the waters, so it may keep an inner hydrogen bond that they would really open. A free ligand, or an ion with only water's ligands, usually has the mean of two or three independent searches. Any CCSD(T) value with outer waters is ωB97M-V's, plus what CCSD(T) changes in the reaction without them, in which each proton is for this counted as H₃O⁺ less H₂O. There is none if a species has another form among the waters.", "free_energies": "All methods share the terms for nuclear motion: a rigid rotor with B3LYP-D4's unscaled harmonic vibrations, from differences of its forces, with Grimme's free-rotor entropy for modes under about 100 cm⁻¹. Small imaginary wavenumbers, which waters' nearly free turns often give, count as real. The terms include the spin's multiplicity and the symmetry number, which for a complex and its clusters is that of its donors on the nearest ideal polyhedron, halved if it's chiral and its ligand isn't. A linear complex has the whole molecule's, if that is larger. Other forms, conformers and orbital degeneracy aren't counted. Solutes are at 1 mol/L, and water is the pure liquid.", "energies": "Final energies are single points by PySCF, in the def2-TZVPD basis with density fitting, in SMD's continuum of water at 25 °C, with SMD18's radii for Br and I and at least 2 Å for each metal. Elements past Kr have def2's scalar-relativistic core potentials, and there is no other relativity, no spin–orbit coupling and no counterpoise correction. The second continuum is C-PCM, with 1.2 times the van der Waals radii (1.32 Å for H, and at least 2.4 Å for metals) and no surface tensions. The values in a vacuum are on the same structures. There most ions with two or more negative charges don't bind their last electrons, which only the basis holds in. CCSD(T) is a composite estimate of its basis limit in a vacuum, with ωB97M-V's solvation energy added: Hartree–Fock in quadruple zeta, MP2's correlation extrapolated from triple and quadruple zeta (both by PySCF), and Psi4's DLPNO-CCSD(T) less its local MP2 in triple zeta, with its normal cut-offs, but for a tight one on pairs and looser ones on triples. The bases are jun-cc-pV(n+d)Z for H, B to F and Al to Cl, cc-pwCVnZ for the d block, and aug-cc-pwCVnZ less its highest diffuse shell for the heavier p block, with core potentials from Cu on. The d block's outer cores and the heavier p block's d shells are correlated, and other cores are frozen. On 14 small reactions of ours, the local approximation was 0.014 eV (0.6% of their mean size) from canonical CCSD(T) on average, and at most 0.04 eV (3%), and bound every complex a little too weakly. ωB97M-V was repeated in def2-QZVPPD, as a check of the basis. Psi4 repeated ωB97M-V as a second code, with PCMSolver's IEF-PCM on the same spheres, in the median of five tilings. It began from PySCF's orbitals in a small basis, and took from PySCF SMD's surface tensions and any core potentials' integrals.", "water": "With outer waters, a water molecule's chemical potential is the step from (H₂O)₁₂ to (H₂O)₁₃, by the means of about 16 searches of each. Without them, it's that of one molecule in the continuum, at 55.34 mol/L.", "properties": "Charges, spins and Wiberg's bond orders are of ωB97M-V's orbitals in SMD, in intrinsic atomic orbitals that are built on the free atoms' Hartree–Fock orbitals. The frontier levels are that calculation's too, where the lowest empty one is often a diffuse state, and the dipole is about the centre of mass.", "tests": "Of 464 species that were searched again with twice the starts, 13 came out over 14 kJ/mol lower with outer waters, which is 2.5 powers of ten in a constant, and 13 as much higher. The largest fall was 25 kJ/mol. Of 925 searches of outer waters on ions that had several, 1 ended over 25 kJ/mol above their middle one, or the lower of two. Such a stray is left out, but wouldn't be noticed in a complex with a ligand, which nearly always has only one. In 189 reactions with no outer waters, ωB97M-V/def2-QZVPPD was 2.9 kJ/mol from the main method on average (4.2% of their free energies' mean size). In 189 reactions with no outer waters, ωB97M-V by Psi4 was 0.9 kJ/mol from the main method on average (1.3% of their free energies' mean size).", "runs": "The runs below include those on rival forms, whose warnings needn't apply to the forms that are used."}, "results": [{"model": "with 12 outer waters", "equation": "[TeO(OH)₂(H₂O)₂] + C₄H₆O₆ ⇌ [Te(C₄H₄O₆)(OH)₂(H₂O)₂] + H₂O", "known_error": "We found too few measured constants of this sort to check it. As a rough guide, this is the check of our binding constants. Against 553 binding constants that were measured, or follow from measured constants, ωB97M-V's values with 12 outer waters were 2.5 powers of ten off on average (50% of their mean size), with a mean error of +1.8.", "scatter": "Independent searches of one solute's outer waters scatter by about 6 kJ/mol, which here is a standard deviation of about 1.4 in the value.", "log₁₀ K of exchange": {"ωB97M-V": 3.6, "PBE0-D3(BJ)": 3.2, "r²SCAN-D4": 3.1}, "agreement": "The 3 methods agree in sign, and span 0.5, or 14% of ωB97M-V's value. They share the structures and the model of the water, whose errors aren't in that spread."}, {"model": "with no outer waters", "equation": "[TeO(OH)₂(H₂O)] + C₄H₆O₆ ⇌ [Te(C₄H₄O₆)(OH)₂] + 2 H₂O", "known_error": "We found too few measured constants of this sort to check it. As a rough guide, this is the check of our binding constants. Against 553 binding constants that were measured, or follow from measured constants, ωB97M-V's values with no outer waters were 9.3 powers of ten off on average (185% of their mean size), with a mean error of +9.3.", "log₁₀ K of exchange": {"ωB97M-V": 6.5, "PBE0-D3(BJ)": 6.9, "r²SCAN-D4": 7.0, "LC-ωPBE-D3(BJ)": 7.2, "CCSD(T)": 6.1}, "agreement": "The 5 methods agree in sign, and span 1.1, or 17% of ωB97M-V's value. They share the structures and the model of the water, whose errors aren't in that spread.", "in_another_continuum": {"ωB97M-V in C-PCM": 4.9}, "repeats": {"ωB97M-V": 6.53, "ωB97M-V/def2-QZVPPD": 6.55, "ωB97M-V by Psi4": 6.5}}], "free_energy's_parts_kJ_per_mol": {"ωB97M-V energy in a vacuum": -12.5, "ωB97M-V SMD solvation": -30.0, "B3LYP-D4 nuclear motion, with spin and symmetry": 5.2, "total with no outer waters": -37.3, "ωB97M-V change to the model with outer waters": 16.7, "total with 12 outer waters": -20.5}, "species": [{"species": "[TeO(OH)₂(H₂O)]", "spin": "singlet", "coordination_number": 4, "shape": "seesaw", "opposite_each_other": ["H₂O and OH"], "bonds_to_the_centre": [{"donor": "O", "B3LYP-D4_lengths_Å": [1.839], "ωB97M-V_bond_orders": [1.16]}, {"donor": "OH", "B3LYP-D4_lengths_Å": [1.991, 2.003], "ωB97M-V_bond_orders": [0.7, 0.67]}, {"donor": "H₂O", "B3LYP-D4_lengths_Å": [2.674], "ωB97M-V_bond_orders": [0.1]}], "ωB97M-V_charges_e": {"Te": 2.05, "OH, on average": -0.5, "O": -1.12, "H₂O": 0.07}, "most_positive_proton": {"on": "O", "ωB97M-V_charge_e": 0.423, "B3LYP-D4_bond_length_Å": 0.972}, "ωB97M-V_levels_eV": {"highest filled": -10.32, "lowest empty": 0.553}, "ωB97M-V_dipole_D": 5.35, "ωB97M-V_SMD_solvation_energy_kJ_per_mol": -122.1, "CCSD_T1_diagnostic": 0.0185, "B3LYP-D4_zero_point_energy_kJ_per_mol": 134.7, "symmetry_number": 0.5, "searched": {"relaxations by the learned potential": 264, "constitutions ranked by DFT": 13, "forms that DFT began to relax": 9}, "other_forms": [{"form": "[TeO(OH)₂]", "spin": "singlet", "shape": "trigonal pyramidal", "donors": {"OH": 2, "O": 1}, "free_energy_above_it_with_no_outer_waters_kJ_per_mol": {"ωB97M-V": -7.1, "PBE0-D3(BJ)": -7.2, "r²SCAN-D4": -5.8, "LC-ωPBE-D3(BJ)": -8.9}}, {"form": "[Te(OH)₄]", "spin": "singlet", "shape": "seesaw", "donors": {"OH": 4}, "free_energy_above_it_with_no_outer_waters_kJ_per_mol": {"ωB97M-V": 0.7, "PBE0-D3(BJ)": 0.6, "r²SCAN-D4": -2.0, "LC-ωPBE-D3(BJ)": 0.2}}], "forms_compared_with_outer_waters": {"about": "Each is from its own search, and as DFT left it. Their free energies are by ωB97M-V and the learned potential's vibrations, and are unsure by about 10 kJ/mol. ", "forms": [{"form": "[TeO(OH)₂(H₂O)₂]", "spin": "singlet", "shape": "square pyramidal", "free_energy_kJ_per_mol": 0}, {"form": "[Te(OH)₄(H₂O)]", "spin": "singlet", "shape": "square pyramidal", "donors": {"OH": 4, "H₂O": 1}, "free_energy_kJ_per_mol": 9}]}, "its_clusters_with_outer_waters": [{"its_form_in_this_cluster": {"form": "[TeO(OH)₂(H₂O)₂]", "spin": "singlet", "shape": "square pyramidal", "donors": {"OH": 2, "O": 1, "H₂O": 2}}, "hydrogen_bonds_given_to_the_outer_waters": 6, "hydrogen_bonds_taken_from_them": 5, "ωB97M-V_charge_on_them_e": -0.01, "B3LYP-D4_bonds_to_the_centre_Å": {"O": [1.881], "OH": [1.969, 2.017], "H₂O": [2.571, 2.774]}, "ωB97M-V_chemical_potential_less_that_with_no_outer_waters_kJ_per_mol": 10.4}, {"hydrogen_bonds_given_to_the_outer_waters": 4, "hydrogen_bonds_taken_from_them": 4, "ωB97M-V_charge_on_them_e": 0.01, "B3LYP-D4_bonds_to_the_centre_Å": {"O": [1.868], "OH": [1.957, 2.001], "H₂O": [2.515]}, "ωB97M-V_chemical_potential_less_that_with_no_outer_waters_kJ_per_mol": -7.3}]}, {"species": "C₄H₆O₆", "spin": "singlet", "the_ligands'_movable_protons_are_on": {"carboxyl O": 2, "alcohol O": 2}, "most_positive_proton": {"on": "O", "ωB97M-V_charge_e": 0.438, "B3LYP-D4_bond_length_Å": 0.977}, "ωB97M-V_most_negative_donor's_charge_e": -0.63, "ωB97M-V_levels_eV": {"highest filled": -10.452, "lowest empty": 0.773}, "ωB97M-V_dipole_D": 5.71, "ωB97M-V_SMD_solvation_energy_kJ_per_mol": -78.4, "CCSD_T1_diagnostic": 0.0147, "B3LYP-D4_zero_point_energy_kJ_per_mol": 299.2, "symmetry_number": 1, "searched": {"relaxations by the learned potential": 220, "constitutions ranked by DFT": 1, "forms that DFT began to relax": 5}, "its_clusters_with_outer_waters": [{"hydrogen_bonds_given_to_the_outer_waters": 3, "hydrogen_bonds_taken_from_them": 6, "ωB97M-V_charge_on_them_e": 0.05, "ωB97M-V_chemical_potential_less_that_with_no_outer_waters_kJ_per_mol": 4.9}, {"hydrogen_bonds_given_to_the_outer_waters": 4, "hydrogen_bonds_taken_from_them": 5, "ωB97M-V_charge_on_them_e": 0.13, "ωB97M-V_chemical_potential_less_that_with_no_outer_waters_kJ_per_mol": 5.6}, {"hydrogen_bonds_given_to_the_outer_waters": 3, "hydrogen_bonds_taken_from_them": 4, "ωB97M-V_charge_on_them_e": 0.14, "ωB97M-V_chemical_potential_less_that_with_no_outer_waters_kJ_per_mol": -3.9}]}, {"species": "[Te(C₄H₄O₆)(OH)₂]", "spin": "singlet", "coordination_number": 4, "shape": "seesaw", "opposite_each_other": ["OH and carboxyl O of C₄H₄O₆"], "bonds_to_the_centre": [{"donor": "alcohol O of C₄H₄O₆", "B3LYP-D4_lengths_Å": [1.977], "ωB97M-V_bond_orders": [0.7]}, {"donor": "carboxyl O of C₄H₄O₆", "B3LYP-D4_lengths_Å": [2.212], "ωB97M-V_bond_orders": [0.38]}, {"donor": "OH", "B3LYP-D4_lengths_Å": [1.975, 1.988], "ωB97M-V_bond_orders": [0.74, 0.71]}], "ωB97M-V_charges_e": {"Te": 2.13, "C₄H₄O₆": -1.23, "OH, on average": -0.45}, "the_ligands'_movable_protons_are_on": {"alcohol O": 1, "carboxyl O": 1}, "most_positive_proton": {"on": "O", "ωB97M-V_charge_e": 0.426, "B3LYP-D4_bond_length_Å": 0.983}, "ωB97M-V_levels_eV": {"highest filled": -10.374, "lowest empty": -0.01}, "ωB97M-V_dipole_D": 11.31, "ωB97M-V_SMD_solvation_energy_kJ_per_mol": -169.0, "CCSD_T1_diagnostic": 0.0169, "B3LYP-D4_zero_point_energy_kJ_per_mol": 314.4, "symmetry_number": 1, "searched": {"relaxations by the learned potential": 264, "constitutions ranked by DFT": 32, "forms that DFT began to relax": 9}, "other_forms": [{"form": "[Te(C₄H₄O₆)(OH)₂(H₂O)]", "spin": "singlet", "shape": "square pyramidal", "donors": {"carboxyl O of C₄H₄O₆": 1, "alcohol O of C₄H₄O₆": 1, "H₂O": 1, "OH": 2}, "the_ligands'_movable_protons_are_on": {"alcohol O": 1, "carboxyl O": 1}, "free_energy_above_it_with_no_outer_waters_kJ_per_mol": {"ωB97M-V": 10.8, "PBE0-D3(BJ)": 10.5, "r²SCAN-D4": 8.8, "LC-ωPBE-D3(BJ)": 13.1}}, {"form": "[Te(C₄H₄O₆)(OH)₂(H₂O)₂]", "spin": "singlet", "shape": "octahedral", "donors": {"carboxyl O of C₄H₄O₆": 1, "alcohol O of C₄H₄O₆": 1, "H₂O": 2, "OH": 2}, "the_ligands'_movable_protons_are_on": {"alcohol O": 1, "carboxyl O": 1}, "free_energy_above_it_with_no_outer_waters_kJ_per_mol": {"ωB97M-V": 19.3, "PBE0-D3(BJ)": 19.0, "r²SCAN-D4": 14.5, "LC-ωPBE-D3(BJ)": 24.8}}], "B3LYP-D4_harmonic_wavenumbers_cm⁻¹": "44 56 71 120 140 155 169 202 238 245 260 274 309 319 361 373 490 535 538 560 579 597 614 643 692 732 780 844 891 909 932 1003 1008 1067 1146 1205 1253 1278 1312 1331 1342 1354 1436 1699 1782 3082 3107 3495 3572 3702 3723", "B3LYP-D4_atoms_Å": "Te 0.000 0.000 0.000; O 2.185 0.329 -0.118; C 2.918 -0.733 0.000; O 4.143 -0.748 -0.049; C 2.122 -2.029 0.232; O 0.730 -1.837 0.034; C 2.392 -2.573 1.647; O 2.204 -1.646 2.692; C 1.560 -3.845 1.877; O 1.556 -4.785 1.108; O 0.855 -3.860 2.999; H 2.473 -2.771 -0.500; H 3.446 -2.894 1.674; O 0.366 0.366 1.905; O -1.757 -0.836 0.403; H 1.477 -1.010 2.510; H 1.023 -3.020 3.480; H -0.470 0.376 2.411; H -1.701 -1.562 1.053", "its_clusters_with_outer_waters": [{"its_form_in_this_cluster": {"form": "[Te(C₄H₄O₆)(OH)₂(H₂O)₂]", "spin": "singlet", "shape": "octahedral", "donors": {"carboxyl O of C₄H₄O₆": 1, "alcohol O of C₄H₄O₆": 1, "OH": 2, "H₂O": 2}, "the_ligands'_movable_protons_are_on": {"alcohol O": 1, "carboxyl O": 1}}, "hydrogen_bonds_given_to_the_outer_waters": 6, "hydrogen_bonds_taken_from_them": 5, "ωB97M-V_charge_on_them_e": 0.15, "B3LYP-D4_bonds_to_the_centre_Å": {"alcohol O of C₄H₄O₆": [1.996], "carboxyl O of C₄H₄O₆": [2.337], "OH": [1.979, 2.014], "H₂O": [2.527, 2.881]}, "ωB97M-V_chemical_potential_less_that_with_no_outer_waters_kJ_per_mol": 2.4}], "the_first_cluster's_B3LYP-D4_atoms_Å": "Te 0.000 0.000 0.000; O 2.327 -0.200 -0.063; C 2.768 -1.267 0.480; O 3.959 -1.616 0.505; C 1.706 -2.143 1.167; O 0.384 -1.769 0.843; C 1.924 -2.094 2.689; O 1.978 -0.793 3.229; C 0.851 -2.927 3.398; O 0.551 -4.065 3.090; O 0.272 -2.319 4.426; H 1.864 -3.176 0.828; H 2.883 -2.593 2.905; O 0.344 0.851 1.792; O -1.914 -0.344 0.364; H 1.368 -0.177 2.743; H 0.662 -1.417 4.502; H -0.468 0.844 2.383; H -2.155 -1.188 0.841; O 2.498 -4.944 -1.053; H 3.232 -4.764 -0.421; H 1.709 -5.108 -0.480; O 4.492 -4.290 0.784; H 5.397 -4.441 0.473; H 4.363 -3.311 0.742; O -1.154 2.605 -0.426; H -0.488 3.083 0.115; H -1.942 2.541 0.151; O 2.039 -2.672 -2.465; H 2.208 -3.508 -1.951; H 2.125 -2.927 -3.395; O -2.580 -2.598 4.190; H -1.645 -2.437 4.420; H -3.080 -1.905 4.648; O -2.890 -2.551 1.502; H -2.761 -2.587 2.487; H -3.849 -2.493 1.370; O 0.274 -5.347 0.529; H -0.423 -4.801 0.098; H 0.430 -4.913 1.391; O -1.732 0.883 3.485; H -1.990 -0.037 3.655; H -2.428 1.235 2.884; O -0.388 -1.620 -1.900; H 0.501 -2.005 -2.131; H -0.889 -2.377 -1.507; O -1.664 -3.744 -0.661; H -2.330 -4.238 -1.163; H -2.137 -3.388 0.128; O -3.236 1.770 1.346; H -2.900 0.936 0.929; H -4.194 1.777 1.207; O 0.914 3.492 1.259; H 0.658 4.059 2.002; H 0.804 2.569 1.587"}], "run_times": ["a search by a learned potential (OrbMol-v2, with a cheap continuum), with single points by B3LYP-D4 in C-PCM water in PySCF, 2 runs (3 to 9 atoms): 18 to 69 s each on 8 vCPUs (AMD EPYC).", "relaxation of the likeliest forms by B3LYP-D4 in C-PCM water, in PySCF, 2 runs (3 to 9 atoms): 17 to 169 s each on 4 vCPUs (AMD EPYC).", "a search by a learned potential (OrbMol-v2, with a cheap continuum), with single points and forces by B3LYP-D4 in C-PCM water in PySCF (15 atoms): 147 s on 8 vCPUs (AMD EPYC).", "relaxation of the likeliest forms by B3LYP-D4 in C-PCM water, in PySCF, 3 runs (15 to 25 atoms): 200 to 842 s each on 8 vCPUs (AMD EPYC, Intel Xeon).", "vibrations by B3LYP-D4 in C-PCM water, in PySCF, 4 runs (3 to 9 atoms): 5 to 200 s each on 4 vCPUs (AMD EPYC, Intel Xeon).", "def2-TZVPD single points in PySCF, in four functionals in SMD water, and in ωB97M-V also in C-PCM and a vacuum, 13 runs (3 to 19 atoms): 11 to 891 s each on 4 vCPUs (AMD EPYC, Intel Xeon).", "a search for forms with more bound waters by a learned potential (OrbMol-v2, with a cheap continuum), with single points by B3LYP-D4 in C-PCM water in PySCF (15 atoms): 74 s on 8 vCPUs (AMD EPYC).", "a search of outer waters by a learned potential (OrbMol-v2, with a cheap continuum), 11 runs (45 to 61 atoms): 521 to 1,648 s each on 32 vCPUs (AMD EPYC, Intel Xeon).", "relaxation with outer waters by B3LYP-D4 in C-PCM water, in PySCF, 10 runs (45 to 55 atoms): 324 to 2,533 s each on 16 vCPUs (AMD EPYC, Intel Xeon).", "def2-TZVPD single points in PySCF, in three functionals in SMD water, 9 runs (45 to 52 atoms): 617 to 1,033 s each on 16 vCPUs (AMD EPYC, Intel Xeon).", "vibrations with outer waters by B3LYP-D4 in C-PCM water, in PySCF, 13 runs (48 to 55 atoms): 1,171 to 3,329 s each on 32 vCPUs (AMD EPYC, Intel Xeon).", "a search by a learned potential (OrbMol-v2, with a cheap continuum), with single points by B3LYP-D4 in C-PCM water in PySCF (16 atoms): 230 s on 16 vCPUs (AMD EPYC).", "vibrations by B3LYP-D4 in C-PCM water, in PySCF, 4 runs (16 to 25 atoms): 182 to 1,206 s each on 16 vCPUs (AMD EPYC, Intel Xeon).", "a search by a learned potential (OrbMol-v2, with a cheap continuum), with single points and forces by B3LYP-D4 in C-PCM water in PySCF (28 atoms): 1,215 s on 16 vCPUs (AMD EPYC).", "def2-TZVPD single points in PySCF, in four functionals in SMD water, and in ωB97M-V also in C-PCM and a vacuum, 3 runs (22 to 25 atoms): 602 to 895 s each on 8 vCPUs (AMD EPYC, Intel Xeon).", "def2-TZVPD single points in PySCF, in three functionals in SMD water, 2 runs (55 to 61 atoms): 1,074 to 1,749 s each on 32 vCPUs (AMD EPYC).", "relaxation with outer waters by B3LYP-D4 in C-PCM water, in PySCF (61 atoms): 2,894 s on 32 vCPUs (AMD EPYC).", "ωB97M-V/def2-QZVPPD single point in SMD water, in PySCF, 2 runs (3 to 9 atoms): 8 to 92 s each on 4 vCPUs (AMD EPYC).", "ωB97M-V/def2-QZVPPD single point in SMD water, in PySCF, 2 runs (16 to 19 atoms): 141 to 513 s each on 8 vCPUs (AMD EPYC, Intel Xeon)."]}